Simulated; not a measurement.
{"formula": "SrRuTaO6", "space_group": "P312", "property": "refractive index and optical absorption", "method": {"name": "r²SCAN by independent particles, moved to HSE06's gap, without excitons, local fields, phonons or spin–orbit coupling", "program": "dft", "known_error": "We have no test on magnets, and in our tests on 54 other crystals with direct gaps over 1.2 eV, it missed the refractive index measured below the gap by 3% on average."}, "notes": ["In a magnet one shift for all transitions is crude, and those within an ion's own shell, which colour many such crystals, are missing.", "Spin–orbit coupling, which is left out, may change the gap and this spectrum.", "The onsets share the error of HSE06's gap. In our one test on a magnet of a 4d or 5d metal HSE06's gap was about 2 eV wider than the measured one, and in 44 magnetic insulators of 3d metals it missed by 0.7 eV on average.", "The remaining notes are on the crystal's structure and ground state.", "The magnetic orders were compared without spin–orbit coupling, which is strong on Ru, and can change which is lowest.", "r²SCAN can choose the wrong magnetic order, or give one to a crystal that really has none."], "caution": "Some of these results are doubtful; see the notes after them.", "structure": {"cell": {"a": 5.239, "c": 5.355}, "sites": [["Sr", "1a", 0, 0, 0], ["Ru", "1d", "1/3", "2/3", 0.5], ["Ta", "1f", "2/3", "1/3", 0.5], ["O", "6l", 0.0046, 0.3794, 0.297]], "relaxed_in": "r²SCAN", "starting_structure": "a calculated one from the Alexandria database"}, "values": {"refractive_index_at_long_wavelengths": 2.15, "electronic_permittivity": 4.61, "refractive_index_at_589_nm": 2.26, "refractive_index_at_589_nm_by_polarisation": {"across c": 2.34, "along c": 2.09}, "birefringence_at_long_wavelengths": 0.21, "birefringence_at_589_nm": 0.272, "abbe_number": 11, "onset_of_direct_absorption_at_1_per_μm_eV": 2.97, "onset_above_band_gap_eV": 0.11, "onset_of_direct_absorption_at_10_per_μm_eV": 3.18, "direct_absorption_at_589_nm_per_μm": 0, "efficiency_of_an_ideal_solar_cell_0.5_μm_thick_by_direct_absorption_percent": 4.5}, "ground_state": {"method": "r²SCAN", "program": "dft", "energy_above_hull_meV_per_atom": 51, "magnetic_order": "antiferromagnetic"}, "notes_on_the_results": {"notes": ["Every transition is moved up by 1.32 eV, which makes the least direct gap 2.91 eV, as in HSE06. The band gap in HSE06 is 2.87 eV, and without phonons nothing is absorbed between the two.", "The transition across r²SCAN's least direct gap is forbidden or nearly so: its Kane energy 2|p|²/m is under 0.01 eV. No transition at that point up to 3.0 eV higher has a mean Kane energy of 1 eV.", "Some polarisation reaches 1 per μm at 2.96 eV, and at 3.06 eV all of them do, a spread of 0.09 eV. By axis, it is first reached at 2.97 eV across c and 3.02 eV along c.", "Up to 10 eV, the mean ε₂, smoothed, has peaks of 2.2 at 3.3 eV, 5.1 at 4.5 eV, 5.4 at 7.2 eV and 5.3 at 7.7 eV.", "Sunlight (AM1.5G) offers 2.6 mA/cm² above the band gap of 2.87 eV, of which a film 500 nm thick on a mirror, with no reflection at its front, absorbs 1.9. With only the radiative loss of a perfect absorber with that gap, a film's efficiency would be 4.5%.", "The order of its spins splits polarisations that the given structure makes alike, so the spread of the onsets is unsure, and the birefringence may owe something to that order.", "The remaining notes are on the crystal's structure and ground state.", "A non-collinear magnetic order, of which none was calculated, is likely to be lower.", "Without a U, the gap in r²SCAN of a compound with moments on an open d shell can be several times too narrow."]}, "run_times": {"this_property": ["HSE06 single point with band energies (18 atoms, 36 k-points, bands at 5 k-points, spin-polarised): 82 s on 16 vCPUs (AMD EPYC).", "r²SCAN single point with independent-particle optics, 2 runs (18 atoms, 192 k-points, spin-polarised): 46 s (1 k-point for the optics, 57 empty bands) and 10 min (85 empty bands) on 16 vCPUs (AMD EPYC).", "Together these used 3.3 vCPU-hours."]}}